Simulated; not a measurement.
{"formula": "AuSb2As", "space_group": "Pmm2", "property": "relaxed structure and formation energy", "method": {"name": "r²SCAN", "program": "dft", "known_error": "On compounds other than oxides and halides in our tests, it missed measured formation enthalpies by 0.06 eV per atom and volumes by 1.6% on average. Its competing phases and elements may have used any of our builds. Put on one zero, their energies agreed within 0.13 meV per atom in nine of ten, but about one magnetic run in fifty ended in another state."}, "notes": ["A learned potential took the relaxation's first steps, and DFT finished it. No distortion of lower symmetry was looked for, except any that an order of spins or orbitals brings, so the crystal may be unstable against one.", "The values with spin–orbit coupling rest on a further run, with no atom moved. All the others leave it out.", "The hull is built from a list of measured and predicted phases of these elements, in the same method. Most of those were relaxed by a learned potential and then loosely by DFT, which in a few left the potential's cell as it was.", "In our tests the cohesive energies of 22 transition metals missed by 0.4 eV per atom on average, and a compound carries its elements' errors in proportion.", "The states at the Fermi level are averaged over about 0.1 eV.", "A label such as Sb1 counts that element's sites, in the structure's order.", "The formation energy is relative to fcc Au, rhombohedral Sb and black As (not its usual form).", "Our list of phases has no other structure of this formula, so none was compared."], "structure": {"cell": {"a": 3.942, "b": 5.712, "c": 4.262}, "sites": [["Au", "1a", 0, 0, 0], ["Sb", "1b", 0, 0.5, 0.032], ["Sb", "1c", 0.5, 0, 0.5026], ["As", "1d", 0.5, 0.5, 0.4561]], "relaxed_in": "r²SCAN", "before_relaxation": {"source": "a calculated one from the Alexandria database", "space_group": "Pmm2", "cell": {"a": 4.019, "b": 5.762, "c": 4.239}, "sites": [["Au", "1a", 0, 0, 0], ["Sb", "1b", 0, 0.5, 0.037], ["Sb", "1c", 0.5, 0, 0.5027], ["As", "1d", 0.5, 0.5, 0.468]]}}, "values": {"formation_energy_eV_per_atom": -0.005, "energy_above_hull_meV_per_atom": 40, "cohesive_energy_eV_per_atom": 2.85, "band_gap_eV": 0.0, "states_at_fermi_level_per_eV_per_atom": 0.31, "unenhanced_sommerfeld_coefficient_mJ_per_K2_per_mol_of_atoms": 0.74, "density_g_per_cm3": 8.92, "volume_Å3_per_atom": 23.99, "magnetic_order": "none", "formation_energy_with_spin_orbit_eV_per_atom": -0.005, "band_gap_with_spin_orbit_eV": 0.0, "states_at_fermi_level_with_spin_orbit_per_eV_per_atom": 0.3, "dimensions_of_bonding": 3, "is_polar": true, "nearest_neighbours_Å": {"Sb–As": 2.67, "Au–Sb": 2.86}, "neighbours": {"Au": "6 Sb (2 at 2.86, 2 at 2.89 and 2 at 2.91 Å) [octahedron, angles 85 to 94°]", "Sb1": "4 As (2 at 2.67 and 2 at 3.15 Å) and 2 Au at 2.86 Å", "Sb2": "2 As at 2.86 Å and 4 Au (2 at 2.89 and 2 at 2.91 Å)", "As": "6 Sb (2 at 2.67, 2 at 2.86 and 2 at 3.15 Å) [AsSb₆ octahedron, uneven bonds, angles 78 to 95°]"}, "shortest_distances_of_other_pairs_Å": {"Au–Au": 3.94, "Sb–Sb": 3.94}, "lowest_mixture_of_other_formulas": [{"formula": "AuSb2", "space_group": "Pa-3", "share_of_atoms": 0.75, "formation_energy_eV_per_atom": -0.059, "structure_is_from": "the Materials Project"}, {"formula": "As", "share_of_atoms": 0.25}], "energy_above_that_mixture_meV_per_atom": 40}, "notes_on_the_results": {"notes": ["Through its 4 As, Sb1 shares edges with 4 Sb, and corners with 12 Sb (Sb–As–Sb 87 to 171°). Through its 2 As, Sb2 shares corners with 10 Sb (Sb–As–Sb 87 to 172°). That count leaves out Au.", "The relaxed crystal is itself among the listed phases, one from Alexandria.", "No lower state came from starting with parallel or opposed spins."]}, "run_times": {"relaxation_and_ground_state": ["The learned potential PET-MAD, first guess at the structure, which DFT may not use (4 atoms): 14 s on 4 vCPUs (Intel Xeon).", "r²SCAN single point, 11 runs: from 11 s (4 atoms, 336 k-points, light settings) to 29 s (8 atoms, 168 k-points, spin-polarised, light settings) on 4 vCPUs (AMD EPYC), summing to 3.4 min.", "r²SCAN relaxation (4 atoms, 420 k-points, 7 steps): 31 s on 4 vCPUs (AMD EPYC).", "r²SCAN relaxation (4 atoms, 2,112 k-points, 7 steps): 25 s on 16 vCPUs (AMD EPYC).", "r²SCAN single point with band energies (4 atoms, 480 k-points, bands at 380 k-points): 25 s on 4 vCPUs (AMD EPYC).", "r²SCAN single point with density of states (4 atoms, 1,728 k-points): 44 s on 4 vCPUs (AMD EPYC).", "r²SCAN+SOC single point with density of states (4 atoms, 1,728 k-points): 34 s on 16 vCPUs (AMD EPYC).", "Together these used 37 vCPU-minutes."]}}